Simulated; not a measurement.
{"formula": "CaAu2Sb2", "space_group": "P2_1/m", "property": "orbital make-up of the electronic states", "method": {"name": "r²SCAN+rVV10, with Löwdin's projections of the states", "program": "our DFT code", "known_error": "In our tests on 61 crystals, our DFT code and VASP agreed within 0.05 eV on a centre and 1 point on a share nine times in ten, but another choice of orbitals often changes a share by 10 to 60% of itself, and typically moves a centre by 0.1 eV, or by 0.3 for an early metal's d and 0.7 for a metal's p."}, "notes": ["Our DFT code projects the states on free atoms' orbitals, made orthogonal by Löwdin's method, and our own script averages over energy, so counts and shares are approximate.", "A shell's centre is the mean energy of the middle 80% of its filled states, over all its element's atoms, and its marks are the means around their 10% and 90% points. Its count includes its share of the bonds, so a formally empty shell has one too.", "Energies are from the Fermi level, and states are counted down to −12 eV, or −17 for Sb 5s and Sb 5p. A shell may have gaps between its marks, so its centre is a mean and needn't be a level. Weight in a distant band can pull a mark far out, and the centre too.", "Densities of states are of both spins, and are converged to about 5%, except beside narrow peaks and in dips. Those at the Fermi level are averaged over about 0.1 eV, so beside a steep edge they take in its tail.", "The rest of the states lies in shells that aren't named, such as most elements' outer s, or in no orbital, as between the atoms. Most metals' empty p shells aren't projected on, so their neighbours' counts and shares take in part of that weight.", "The empty d shell of Ca is projected on for the shares, and not for the counts.", "The d shell of Ca is wide enough to take in part of the neighbours' states, so its weight at the Fermi level can be too high.", "These states are calculated without spin–orbit coupling, which would split Au 5d and Sb 5p."], "values": {"filled_shells": {"Au 5d": {"electrons_per_atom": 9.7, "centre_eV": -5.18, "lower_mark_eV": -6.3, "upper_mark_eV": -3.8}, "Sb 5s": {"electrons_per_atom": 1.8, "centre_eV": -9.83, "lower_mark_eV": -11.6, "upper_mark_eV": -3.9}, "Sb 5p": {"electrons_per_atom": 3.8, "centre_eV": -3.5, "lower_mark_eV": -6.6, "upper_mark_eV": -1.0}}, "states_at_the_fermi_level_per_eV_per_atom": 0.17, "mean_states_per_eV_per_atom_in_ranges_from_the_fermi_level": {"−1.5 to 0 eV": 0.29, "−0.3 to 0 eV": 0.14, "0 to 0.3 eV": 0.21, "0 to 1.5 eV": 0.4}, "shares_at_the_fermi_level_percent": {"Sb 5p": 58, "Ca 3d": 11, "Au 5d": 11, "Sb 5s": 7, "the rest": 14}, "states_at_the_fermi_level_per_eV_per_atom_of_its_element": {"Ca 3d": 0.093, "Au 5d": 0.046, "Sb 5s": 0.032, "Sb 5p": 0.25}}, "structure": {"cell": {"a": 4.708, "b": 4.577, "c": 11.552, "beta": 92.3}, "sites": [["Ca", "2e", 0.2367, 0.25, 0.2661], ["Au", "2e", 0.443, 0.25, 0.8417], ["Au", "2e", 0.654, 0.25, 0.4692], ["Sb", "2e", 0.181, 0.25, 0.6344], ["Sb", "2e", 0.8, 0.25, 0.0251]], "relaxed_in": "r²SCAN+rVV10", "starting_structure": "a calculated one from the Alexandria database"}, "ground_state": {"method": "r²SCAN+rVV10", "program": "our DFT code", "energy_above_hull_meV_per_atom": 62, "magnetic_order": "none"}, "notes_on_the_results": {"notes": ["Within 1.5 eV of the Fermi level the density of states, per eV and atom and averaged over about 0.1 eV, is highest (0.59) at +1.35 eV. Within 1.5 eV of the Fermi level it is lowest (0.13) at −0.25 eV."]}, "run_times": {"this_property": ["Our DFT code, r²SCAN+rVV10 single point with density of states, 2 runs (10 atoms, 192 k-points, 1,176-point k-mesh for the density of states): 44 to 46 s each on 16 vCPUs (AMD EPYC).", "Of these, the runs added for the analysis of the shells (methods run: r²SCAN+rVV10) used 12 vCPU-minutes.", "Of these, the runs added for the analysis of the Fermi level (methods run: r²SCAN+rVV10) used 12 vCPU-minutes.", "A calculation may also rest on runs that weren't added for it."]}}